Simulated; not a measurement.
{"formula": "Ag3In", "space_group": "Pmmn", "property": "optical response and colour of a metal", "method": {"name": "r²SCAN", "program": "dft", "known_error": "In our tests on 21 metals, its reflectance near 633 nm missed the measured one by 4 percentage points in the median, but by 19 to 28 in copper, TiN and AuAl₂, and in an earlier test by 38 in VN."}, "notes": ["The spectrum is that of independent particles, without local fields or spin–orbit coupling. The free electrons' damping isn't calculated, but taken as 0.1 eV. The transitions between bands are smeared by 0.1 eV, and their lifetimes, which would smooth peaks and dips, are left out.", "A reflectance is a flat surface's at normal incidence, and the colour is that of its mirror reflection in daylight. They and ε are means over polarisations. The film is free-standing and has that mean ε, and the sunlight is AM1.5G. The sphere is far smaller than the wavelength, and a value for a range is a mean over photon energy. The dip is the lowest clear local minimum from 390 to 750 nm, and its place is only rough.", "r²SCAN puts the filled d bands of Ag too high, so any transitions from them begin too low, in a true metal by some tenths of an eV.", "The lowest plasmon is taken as the first energy at which ε₁ rises through zero with an ε₂ under 2, or under 5 if that zero is sharp."], "structure": {"origin_choice": 2, "cell": {"a": 4.81, "b": 5.97, "c": 5.107}, "sites": [["Ag", "2a", 0.25, 0.25, 0.1719], ["Ag", "4e", 0.25, 0.0006, 0.6668], ["In", "2b", 0.25, 0.75, 0.1704]], "relaxed_in": "r²SCAN", "starting_structure": "a calculated one from the Alexandria database"}, "values": {"unscreened_plasma_energy_of_free_electrons_eV": 8.05, "least_unscreened_plasma_energy_over_polarisations_eV": 7.78, "polarisation_of_plasmon_and_onset": "none, as they are those of the mean ε", "lowest_plasmon_eV": null, "interband_onset_eV": null, "reflectance_percent": {"450 nm": 61, "550 nm": 63, "633 nm": 84, "650 nm": 85}, "permittivity_at_633_nm": {"ε1": -14, "ε2": 5.3}, "dip_in_reflectance": {"wavelength_nm": 520, "reflectance_percent": 52}, "interband_ε2": {"0.5 eV": 83, "0.75 eV": 34, "1 eV": 15, "1.25 eV": 7.8, "1.5 eV": 5.7, "2 eV": 4.4, "3 eV": 8.5, "5 eV": 3.4}, "plasmonic_quality_−ε1/ε2_at_633_nm": 2.6, "colour_CIELAB": {"L*": 85, "a*": 15, "b*": 5, "C*": 16}, "sunlight_absorbed_by_an_opaque_piece_percent": 19, "daylight_through_a_10_nm_film_percent": 45, "width_of_hyperbolic_range_eV": 0.0, "absorption_of_a_small_sphere_in_water_um2_per_um3": {"400 to 700 nm": 22, "700 to 1350 nm": 1.3}, "mean_interband_ε2_from_800_to_2500_nm": 23}, "ground_state": {"method": "r²SCAN", "program": "dft", "energy_above_hull_meV_per_atom": 0, "magnetic_order": "none"}, "notes_on_the_results": {"notes": ["The free electrons' plasma energy is 8.05 eV (8.5 along a, 7.9 along b and 7.8 along c). The mean ε₁ first rises through zero at 7.47 eV, but with an ε₂ of 2.0 that is too damped to count as a plasmon. With such a loss a zero counts only if its width is under a fifth of its energy, and this one's width is 4.50 eV. The mean ε has no plasmon up to 22 eV. By axis, the lowest plasmons are: 7.53 eV along a, none under 8 eV (a zero at 7.41 eV is too damped) along b and none under 8 eV (a zero at 7.46 eV is too damped) along c.", "Up to 8 eV, the mean ε₂ of the transitions between bands has a local peak of 12 at 2.6 eV. It is already over 1 at 0.3 eV, the lowest energy that is looked at, so no onset is given.", "At 633 nm, depending on the polarisation, it reflects 79% along a, 87% along b and 85% along c, a contrast of 8 points.", "Between 0.5 and 5 eV, a small sphere of it in water absorbs with its most prominent peak at 2.28 eV, where its cross-section for each volume is 33 μm² per μm³ and ε is −4.2 + 5.6i for the polarisation that absorbs most. By 5 eV that cross-section has risen further, to 134. The sphere's plasmon needs ε₁ near −3.5 and a small ε₂.", "From 7.42 eV to 7.53 eV, ε₁ is negative for one polarisation and positive for another. But to count as hyperbolic it has to be larger in size than ε₂ in both, and no such range is 0.05 eV wide. Within that stretch it comes nearest at 7.47 eV, where ε is −0.06 + 2.0i along a, 0.06 + 2.0i along b and 0.01 + 2.1i along c."]}, "run_times": {"this_property": ["r²SCAN single point with independent-particle optics (8 atoms, 420 k-points, 210-point k-mesh for the optics, 116 bands, k·p interpolation between the k-points): 80 s on 4 vCPUs (AMD EPYC)."]}}